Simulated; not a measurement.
{"formula": "W10O29", "space_group": "P2/m", "property": "relaxed structure and ground state", "method": {"name": "r²SCAN+U (U = 3 eV on W)", "program": "dft", "spin_orbit_shift_from": {"band gap": "r²SCAN+U+SOC"}, "in_general": "The crystal is relaxed with density functional theory in a plane-wave PAW code, using r²SCAN+U, with spin. That is r²SCAN, a meta-GGA functional, with Dudarev's U of 1.4 eV on Ti, 1 eV on V, 1 eV on Cr, 1.7 eV on Mn, 2.5 eV on Fe, 2.3 eV on Co, 2.4 eV on Ni, 2.7 eV on Mo and 3 eV on W. DFT starts from a learned potential's guess (PET-MAD or PET-OMat) where that lies near the starting structure, and from the starting structure too where the guess goes far. A few collinear magnetic orders are tried wherever a moment survives, and the relaxation keeps the starting symmetry unless such an order, or an order of the orbitals, lowers it. All this is at 0 K, for perfectly ordered crystals, without zero-point energy, spin–orbit coupling or long-range dispersion forces. Each U acts on the metal's d orbitals, made orthogonal to its neighbours' orbitals. Shinagawa et al. fitted the values to oxides' enthalpies and cathodes' voltages (2026, arXiv:2611.35542), and we refitted V's and Fe's to measured enthalpies, since theirs act on other orbitals and are too strong on these. With a U the d electrons can settle in several states. So where a magnetic ion's electrons have a choice of orbitals, or a magnet has little or no gap, the DFT code searches for the lowest state within the cell. Where its orbitals have less symmetry than the crystal, the atoms are free to follow. Bonding puts some charge into orbitals that are formally empty, most often under 0.4 of an electron for each orbital and spin, but up to about 0.75 in those that point at the anions around trivalent or tetravalent Mn or Ni. So a d shell's printed occupations add up to more than its ion's count, by about 0.3 for a divalent ion in an oxide, 1 for a trivalent one, 2 for a tetravalent one, and 2 to 4.5 where it is formally empty.", "caveats": ["The formation energy isn't corrected for the coupling, since this method fits the reference for elemental W to measurements.", "The reference energies of O₂, F₂, Cl₂ and each metal with a U, and most values of U, were fitted to measured formation enthalpies, which may have included this crystal's."]}, "notes": ["The formation energy isn't corrected for the coupling, since this method fits the reference for elemental W to measurements."], "caution": "Some of these results are doubtful; see the notes after them.", "structure": {"cell": {"a": 12.139, "b": 3.775, "c": 23.65, "beta": 94.77}, "sites": [["W", "2m", 0.0115, 0, 0.8232], ["W", "2m", 0.1155, 0, 0.3299], ["W", "2m", 0.1424, 0, 0.9731], ["W", "2m", 0.176, 0, 0.619], ["W", "2m", 0.2358, 0, 0.4861], ["W", "2m", 0.276, 0, 0.1225], ["W", "2m", 0.3037, 0, 0.7732], ["W", "2m", 0.4028, 0, 0.2755], ["W", "2m", 0.4325, 0, 0.9255], ["W", "2m", 0.4747, 0, 0.5682], ["O", "1a", 0, 0, 0], ["O", "1d", 0.5, 0, 0], ["O", "2m", 0.0371, 0, 0.6381], ["O", "2m", 0.0507, 0, 0.2591], ["O", "2m", 0.081, 0, 0.8954], ["O", "2m", 0.1254, 0, 0.5322], ["O", "2m", 0.1263, 0, 0.1537], ["O", "2m", 0.1629, 0, 0.7907], ["O", "2m", 0.1719, 0, 0.4158], ["O", "2m", 0.2098, 0, 0.0505], ["O", "2m", 0.252, 0, 0.687], ["O", "2m", 0.2562, 0, 0.3124], ["O", "2m", 0.2908, 0, 0.9483], ["O", "2m", 0.3197, 0, 0.5735], ["O", "2m", 0.3346, 0, 0.2061], ["O", "2m", 0.3689, 0, 0.8446], ["O", "2m", 0.4012, 0, 0.4795], ["O", "2m", 0.4178, 0, 0.1028], ["O", "2m", 0.4576, 0, 0.7429], ["O", "2m", 0.4657, 0, 0.3618], ["O", "2n", 0.0209, 0.5, 0.8172], ["O", "2n", 0.1077, 0.5, 0.3385], ["O", "2n", 0.1445, 0.5, 0.9729], ["O", "2n", 0.1822, 0.5, 0.6108], ["O", "2n", 0.2517, 0.5, 0.488], ["O", "2n", 0.2699, 0.5, 0.129], ["O", "2n", 0.3122, 0.5, 0.7651], ["O", "2n", 0.3964, 0.5, 0.2854], ["O", "2n", 0.4374, 0.5, 0.9221], ["O", "2n", 0.4725, 0.5, 0.5625]], "relaxed_in": "r²SCAN+U (U = 3 eV on W)", "starting_structure": "a measured one from the Crystallography Open Database", "before_relaxation": {"space_group": "P2/m", "cell": {"a": 12.1, "b": 3.78, "c": 23.4, "beta": 95}, "sites": [["W", "2m", 0.019, 0, 0.822], ["W", "2m", 0.11, 0, 0.331], ["W", "2m", 0.147, 0, 0.974], ["W", "2m", 0.178, 0, 0.618], ["W", "2m", 0.24, 0, 0.483], ["W", "2m", 0.273, 0, 0.128], ["W", "2m", 0.308, 0, 0.771], ["W", "2m", 0.403, 0, 0.28], ["W", "2m", 0.437, 0, 0.923], ["W", "2m", 0.47, 0, 0.568], ["O", "1a", 0, 0, 0], ["O", "1d", 0.5, 0, 0], ["O", "2m", 0.034, 0, 0.643], ["O", "2m", 0.046, 0, 0.255], ["O", "2m", 0.083, 0, 0.898], ["O", "2m", 0.105, 0, 0.525], ["O", "2m", 0.127, 0, 0.153], ["O", "2m", 0.163, 0, 0.796], ["O", "2m", 0.175, 0, 0.407], ["O", "2m", 0.21, 0, 0.051], ["O", "2m", 0.243, 0, 0.694], ["O", "2m", 0.257, 0, 0.306], ["O", "2m", 0.292, 0, 0.948], ["O", "2m", 0.313, 0, 0.578], ["O", "2m", 0.338, 0, 0.204], ["O", "2m", 0.372, 0, 0.847], ["O", "2m", 0.4, 0, 0.474], ["O", "2m", 0.418, 0, 0.103], ["O", "2m", 0.452, 0, 0.745], ["O", "2m", 0.467, 0, 0.356], ["O", "2n", 0.019, 0.5, 0.822], ["O", "2n", 0.11, 0.5, 0.331], ["O", "2n", 0.147, 0.5, 0.974], ["O", "2n", 0.178, 0.5, 0.618], ["O", "2n", 0.24, 0.5, 0.483], ["O", "2n", 0.273, 0.5, 0.128], ["O", "2n", 0.308, 0.5, 0.771], ["O", "2n", 0.403, 0.5, 0.28], ["O", "2n", 0.437, 0.5, 0.923], ["O", "2n", 0.47, 0.5, 0.568]]}}, "values": {"volume_Å3_per_atom": 13.85, "density_g_per_cm3": 7.08, "formation_energy_eV_per_atom": -2.184, "band_gap_eV": 0.0, "band_gap_with_spin_orbit_eV": 0.0, "magnetic_order": "ferromagnetic", "net_spin_moment_μB_per_formula_unit": 0.24, "largest_atomic_spin_moment_μB": 0.08}, "measured": ["Measured at an unlisted temperature: a = 12.100 Å, b = 3.780 Å, c = 23.400 Å and β = 95.00° (Arkiv foer Kemi 1, 513, 1949; COD 1538317). The relaxed volume is 1.3% larger. In the measured cell, the relaxed fractional coordinates put every atom within 0.29 Å of its measured place. One W atom's nearest neighbours in the measured crystal include O at 1.88 Å, and in the relaxed one those two lie 2.12 Å apart."], "notes_on_the_results": {"notes": ["Relaxed W₁₀O₂₉: space group P2/m, 78 atoms in the primitive cell, 13.85 Å³ per atom, 7.08 g/cm³", "Neighbours: W1, W2, W3, W4, W6, W7, W8 and W9 have 6 O at 1.78 to 2.12 Å [WO₆ octahedron, uneven bonds, angles 72 to 102°]. W5 has 6 O at 1.78 to 2.23 Å [WO₆ octahedron, uneven bonds, angles 72 to 107°]. W10 has 6 O (5 at 1.75 to 1.96 and 1 at 2.21 Å) [WO₆ octahedron, uneven bonds, angles 74 to 106°]. O1, O2, O5, O7, O10, O13, O16, O18, O21, O22, O23, O24, O25, O26, O27, O28, O29 and O30 have 2 W at 1.80 to 2.02 Å (165 to 180° apart). O3, O4, O8, O9, O11, O12, O15, O19 and O20 have 2 W (1 at 1.75 to 1.79 and 1 at 2.03 to 2.12 Å) (166 to 177° apart). O6 has 2 W at 1.80 and 2.09 Å (115° apart). O14 has 3 W (1 at 1.90, 1 at 2.12 and 1 at 2.23 Å). O17 has 3 W (1 at 1.96, 1 at 2.03 and 1 at 2.21 Å). The shortest W–W distance is 3.28 Å.", "DFT ends in this structure both from the starting structure and from a learned potential's guess.", "Formation energy: −2.184 eV per atom, from W's fitted energy and O₂'s fitted energy.", "Magnetism: undecided, since the lowest states are too close to rank with confidence. One has a net moment of 0.7 μB per formula unit, and the results here are for another, which is ferromagnetic, with a net moment of 0.24 μB per formula unit (μ₀M = 0.005 T). The pairs that O bridges at over 140° are W–O–W at 3.77 Å (172°). The moments within atomic spheres, whose radii are about 0.4 of each atom's shortest bond and so grow with it, are W10 0.08, O30 −0.03 μB.", "No state is clearly lower than this one, of those found from 16 collinear starts. On the structure relaxed from parallel spins, rougher runs with fewer k-points give the states these energies in meV per magnetic atom: parallel, −0.1; weak moments, +3.7; parallel (0.2 μB on W), +13.9. With each relaxed and with the full k-points, the best other state, which has no moments, lies 5.6 meV per magnetic atom higher. The list leaves out further states, from +22 up. One rougher run, whose opposed spins are slight within the atomic spheres, ended 1.2 meV per magnetic atom below parallel spins, and isn't counted among the other states. So their lead may be smaller, and none is counted. The atoms that count as magnetic here are 1/10 of the W.", "Occupations of the d shells' natural orbitals, out of 1 for each spin, with U = 3 eV on W: W1, 0.38, 0.37, 0.36 × 2, 0.32 in both spins; W2, 0.38, 0.37, 0.36, 0.34, 0.33 in both spins; W3, 0.40, 0.37 × 2, 0.35, 0.33 in both spins; W4, majority 0.38 × 2, 0.37, 0.34 × 2 and minority 0.38, 0.37, 0.34 × 2, 0.32. Other sites are left out.", "These electrons may settle in several states, and this is the lowest that a search found in this cell.", "Band gap (r²SCAN+U): none, so it is a metal. Its Fermi level lies about 0.6 eV above a gap of about 1.4 eV, with 4 electrons between them for every 78 atoms. The density of states at the Fermi level, averaged over about 0.1 eV, is 0.09 per eV per atom. Its spin polarisation is 7%, in favour of the majority spin.", "In r²SCAN+U it is a metal with spin–orbit coupling and without it. The coupling hardly changes the density of states at the Fermi level.", "Spin moments in μB with the coupling (and without it, on the same k-mesh), started from the ground state's own along c: net 0.19 (0.25) per formula unit. Orbital moments aren't counted."]}, "run_times": {"this_calculation": ["The learned potential PET-MAD, first guess at the structure, which DFT may not use (78 atoms): 38 s on 4 vCPUs (AMD EPYC).", "r²SCAN+U single point, 31 runs: from 16 s (78 atoms, 16 k-points, light settings) to 7.3 min (156 atoms, 60 k-points, spin-polarised) on 16 vCPUs (AMD EPYC), summing to 50 min.", "r²SCAN+U search for the lowest filling of the orbitals, 3 runs (78 atoms, 4 k-points, spin-polarised, light settings): 50 s to 6.2 min each on 16 vCPUs (AMD EPYC), summing to 9.8 min.", "r²SCAN+U relaxation, 9 runs: from 91 s (78 atoms, 42 k-points, spin-polarised, 2 steps) to 22 min (156 atoms, 60 k-points, spin-polarised, 9 steps) on 16 vCPUs (AMD EPYC), summing to 67 min.", "r²SCAN+U single point (78 atoms, 10 k-points, spin-polarised): 2.6 min on 16 vCPUs (AMD EPYC).", "r²SCAN+U single point with band energies (78 atoms, 120 k-points, bands at 98 k-points, spin-polarised): 5.8 min on 16 vCPUs (AMD EPYC).", "r²SCAN+U single point with density of states (78 atoms, 24 k-points, 192-point k-mesh for the density of states, spin-polarised): 3.0 min on 16 vCPUs (AMD EPYC).", "r²SCAN+U+SOC single point with density of states (78 atoms, 24 k-points, 192-point k-mesh for the density of states): 78 min on 32 vCPUs (AMD EPYC).", "Together these used 78 vCPU-hours."]}}